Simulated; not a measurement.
{"subject": "A step of wet etching: the Ge–H bond of GeH(GeH₃)₂–H, attacked in water by F⁻, with 1 further water molecule", "context": "The cluster is a free molecule that stands for one site of germanium, with no lattice to hold it. The etchant is met in ammonium fluoride and buffered HF. Clusters and etchants are crossed systematically, so this needn't be a workable etch, and one step's rate isn't a film's etch rate.", "cluster_smiles": "[GeH3][GeH:1]([GeH3])[H:2]", "etchant_smiles": "[F-:3]", "numbered_atoms": "1 is the centre, 2 leaves it, and 3 or an atom like it attacks. Protons on N, O, S and halogens are free to move, so the names are of the starting forms.", "total_charge": -1, "method": {"search": "A learned potential (OrbMol-v2), with a correction for the solvent that we fitted to DFT, searched at random for the complexes, intermediates and saddles, with protons passing directly or by way of the other molecules. It kept only paths on which the named etchant breaks the named bond, though a water may bind the centre too, and which leave the cluster's other bonds whole. So an attack by another of the molecules, on another bond or on a capping group may be faster. Most of that search ran on a quicker network that we taught to copy the potential, which then refined the lowest. All structures are closed shells, so no path by way of radicals, or of the solid's own electrons and holes, was searched.", "structures_and_vibrations": "B3LYP-D4 in PySCF, in a C-PCM continuum of water with SMD's radii (but at least 2 Å for metals), then converged the lowest candidates, followed each saddle downhill to both its ends by relaxations in short steps, and gave the vibrations, by differences of its forces. Its basis is def2-SVP on H to F, and def2-TZVP on heavier atoms without the main groups' f functions, with diffuse functions on N, chalcogens and halogens. Every structure, vibration and energy here is from DFT or beyond. ", "energies": "Final energies are single points by PySCF, in the def2-TZVPD basis with density fitting, in SMD's continuum of water at 25 °C, with SMD18's radii for Br and I and at least 2 Å for each metal. Elements past Kr have def2's scalar-relativistic core potentials, and there is no other relativity, no spin–orbit coupling and no counterpoise correction. The second continuum is C-PCM, with 1.2 times the van der Waals radii (1.32 Å for H, and at least 2.4 Å for metals) and no surface tensions. The values in a vacuum are on the same structures. There most ions with two or more negative charges don't bind their last electrons, which only the basis holds in. CCSD(T) is a composite estimate of its basis limit in a vacuum, with ωB97M-V's solvation energy added: Hartree–Fock in quadruple zeta, MP2's correlation extrapolated from triple and quadruple zeta (both by PySCF), and Psi4's DLPNO-CCSD(T) less its local MP2 in triple zeta, with its normal cut-offs, but for a tight one on pairs and looser ones on triples. The bases are jun-cc-pV(n+d)Z for H, B to F and Al to Cl, cc-pwCVnZ for the d block, and aug-cc-pwCVnZ less its highest diffuse shell for the heavier p block, with core potentials from Cu on. The d block's outer cores and the heavier p block's d shells are correlated, and other cores are frozen. On 14 small reactions of ours, the local approximation was 0.014 eV (0.6% of their mean size) from canonical CCSD(T) on average, and at most 0.04 eV (3%), and bound every complex a little too weakly.", "charges_and_bond_orders": "Charges, Wiberg's bond orders (both in intrinsic atomic orbitals) and frontier levels are ωB97M-V's in SMD. Atoms are numbered by their lines in that point's own structure, and angles are in degrees.", "free_energies": "A free energy adds to each method's energy the zero-point and thermal terms of a rigid rotor and harmonic oscillator, with Grimme's free-rotor entropy for soft modes, at 1 mol/L. Each state is the lowest arrangement that was found for it, with no symmetry number or entropy of conformers, so values are for one bond. Changes of conformer and of hydrogen bonds, the moves of protons away from an intermediate's centre or within the reactants' and products' complexes, and a metal's uptake of water are all taken to be fast.", "barriers_and_rates": "The barrier is the largest rise in free energy along the path, from the separate reactants, their complex, or any intermediate that is reached before that rise's top. B3LYP-D4, with estimated thermal terms, judges which minima off the path are so reached. But where such a minimum seemed deep enough to raise the barrier, and its way in lay within about 30 kJ/mol of that top, ωB97M-V at 25 °C settles it for all methods. Every method's barrier is along the path that is lowest by ωB97M-V, which needn't be its own lowest. Rates are Eyring's, with no tunnelling or recrossing. The continuum is that of pure water at 25 °C at every temperature, which is a rough stand-in for a hot or concentrated bath, and its own entropy is counted in the energy. Bringing molecules together costs a gas's entropy here, so a barrier from the separate reactants probably grows too fast with temperature, by roughly 15 kJ/mol in 100 K, and these rates give no reliable activation energy."}, "known_errors": "These calculations missed their check against measurements, in every method. On 31 measured rates of molecules in water, ωB97M-V's barriers are 13 kJ/mol (17%) off on average, which is over a hundredfold in rate. It orders 49 of 53 clearly different pairs of molecules' rates rightly, but its differences are about as far off as the measured ones are large. Against 19 etch rates of Si, Ge and their compounds, each taken as one site's barrier, it's 27 kJ/mol (30%) off, and orders only 16 of 21 clear pairs rightly, so it doesn't predict selectivities. Its 22 activation energies are 30 kJ/mol (51%) too low on average. No molecule tested an oxidation, fluoride's attack on Si, or any bond of Si or Ge but Si–O, and nothing tested HfO₂, ZrO₂, a low-k film or any III–V compound but AlN. For bonds of Ge, ωB97M-V rightly makes SiGe slower than Si in TMAH, but with a barrier 40 kJ/mol (46%) too high. That of Ge in H₂O₂ is 57 (83%) too high, which wrongly makes it slower than Si there, though it really etches far faster. The continuum alone hydrates a small ion too weakly, so with few waters the separate reactants lie too high, by tens of kJ/mol where there are none, and the levels above them are too low. The barrier can still be much higher, with so little water to carry a proton or hydrate the group that leaves. In our own tests, three new searches in place of the one, with an earlier and less thorough way of following them up, moved 102 barriers by 4 kJ/mol (6%) on average, 13 of them by over 10, and by at most 26. Converging and vibrating the structures again in a triple-zeta basis on every atom moved 21 smaller cases' barriers by 1.2 kJ/mol (1.4%) on average, and by at most 4. The forces leave out the grid's response. Adding it, on a finer grid, moved 34 structures' free energies by 0.3 kJ/mol on average (0.4% of a typical barrier), and by at most 3.", "separate_reactants": {"about": "The zero of every level is the cluster alone at 1 mol/L, and the etchant together with its waters at 1 mol/L, each in the continuum.", "cluster": {"centre": "Ge2", "centre's_charge": 0.15, "centre's_neighbours": [{"atoms": "Ge2–H7", "group": "H, which leaves", "length_ang": 1.546, "bond_order": 0.97, "charge": -0.08}, {"atoms": "Ge2–Ge1", "group": "GeH₃", "length_ang": 2.437, "bond_order": 0.99, "charge": 0.28, "angle_from_the_leaving_atom": 110}, {"atoms": "Ge2–Ge3", "group": "GeH₃", "length_ang": 2.437, "bond_order": 0.99, "charge": 0.28, "angle_from_the_leaving_atom": 110}, {"atoms": "Ge2–H8", "group": "H", "length_ang": 1.546, "bond_order": 0.97, "charge": -0.08, "angle_from_the_leaving_atom": 107}], "highest_filled_eV": -9.348, "lowest_empty_eV": 1.337}, "etchant_with_its_waters": {"molecules": "F⁻ + H₂O", "highest_filled_eV": -10.599}}, "mechanism": "direct: no adduct of the new group was found to lie on the path", "lowest_path_found": [{"point": "the reactants' complex", "molecules": "Ge₃H₈ + F⁻ + H₂O", "free_energy_at_25_C_kJ_per_mol": {"ωB97M-V": 25.3, "PBE0-D3(BJ)": 25.7, "r²SCAN-D4": 24.2, "LC-ωPBE-D3(BJ)": 25.7, "ωB97M-V in C-PCM": 32.3}, "energy_without_thermal_terms_by_ωB97M-V_kJ_per_mol": -12.9, "centre": "Ge2", "centre's_charge": 0.14, "centre's_neighbours": [{"atoms": "Ge2–H4", "group": "H, which leaves", "length_ang": 1.544, "bond_order": 0.97, "charge": -0.08}, {"atoms": "Ge2–Ge1", "group": "GeH₃", "length_ang": 2.435, "bond_order": 1.0, "charge": 0.27, "angle_from_the_leaving_atom": 110}, {"atoms": "Ge2–Ge3", "group": "GeH₃", "length_ang": 2.435, "bond_order": 1.0, "charge": 0.27, "angle_from_the_leaving_atom": 110}, {"atoms": "Ge2–H10", "group": "H", "length_ang": 1.546, "bond_order": 0.97, "charge": -0.07, "angle_from_the_leaving_atom": 107}]}, {"point": "saddle 1", "what": "Between the two ends of its descents, Ge2–F5 forms, Ge2–H4 breaks and H15 moves from O6 to H4.", "unstable_mode_per_cm": "328i", "that_mode_mostly_changes": ["O6–H15"], "free_energy_at_25_C_kJ_per_mol": {"ωB97M-V": 149.4, "PBE0-D3(BJ)": 148.8, "r²SCAN-D4": 135.8, "LC-ωPBE-D3(BJ)": 159.0, "ωB97M-V in C-PCM": 162.4}, "energy_without_thermal_terms_by_ωB97M-V_kJ_per_mol": 115.4, "centre": "Ge2", "centre's_charge": 0.56, "centre's_neighbours": [{"atoms": "Ge2–H4", "group": "H₂, which leaves", "length_ang": 2.291, "bond_order": 0.12, "charge": -0.22}, {"atoms": "Ge2–Ge1", "group": "GeH₃", "length_ang": 2.438, "bond_order": 0.97, "charge": 0.28, "angle_from_the_leaving_atom": 81}, {"atoms": "Ge2–Ge3", "group": "GeH₃", "length_ang": 2.44, "bond_order": 0.97, "charge": 0.28, "angle_from_the_leaving_atom": 83}, {"atoms": "Ge2–F5", "group": "F", "length_ang": 1.871, "bond_order": 0.5, "charge": -0.65, "hydrogen_bonds_accepted": 0, "angle_from_the_leaving_atom": 175}, {"atoms": "Ge2–H10", "group": "H", "length_ang": 1.543, "bond_order": 0.94, "charge": -0.09, "angle_from_the_leaving_atom": 77}], "other_changing_bonds": [{"atoms": "H4–H15", "length_ang": 0.891, "bond_order": 0.69}, {"atoms": "O6–H15", "length_ang": 1.497, "bond_order": 0.23}]}, {"point": "the products' complex", "molecules": "Ge₃H₈OF⁻ + H₂", "free_energy_at_25_C_kJ_per_mol": {"ωB97M-V": 28.8, "PBE0-D3(BJ)": 42.9, "r²SCAN-D4": 25.9, "LC-ωPBE-D3(BJ)": 41.1, "ωB97M-V in C-PCM": 25.5}, "energy_without_thermal_terms_by_ωB97M-V_kJ_per_mol": 10.5, "centre": "Ge2", "centre's_charge": 0.64, "centre's_neighbours": [{"atoms": "Ge2–H4", "group": "H₂, which leaves", "length_ang": 3.559, "bond_order": 0, "charge": 0.0}, {"atoms": "Ge2–Ge1", "group": "GeH₃", "length_ang": 2.435, "bond_order": 0.95, "charge": 0.23}, {"atoms": "Ge2–Ge3", "group": "GeH₃", "length_ang": 2.435, "bond_order": 0.95, "charge": 0.23}, {"atoms": "Ge2–F5", "group": "F", "length_ang": 2.14, "bond_order": 0.26, "charge": -0.78, "hydrogen_bonds_accepted": 0}, {"atoms": "Ge2–O6", "group": "OH", "length_ang": 1.954, "bond_order": 0.54, "charge": -0.98, "hydrogen_bonds_accepted": 0}, {"atoms": "Ge2–H10", "group": "H", "length_ang": 1.543, "bond_order": 0.93, "charge": -0.11}], "imaginary_modes_counted_as_real_per_cm": ["6i"]}], "barrier": {"at_25_C_kJ_per_mol": {"ωB97M-V": 149.4, "PBE0-D3(BJ)": 148.8, "r²SCAN-D4": 135.8, "LC-ωPBE-D3(BJ)": 159.0, "ωB97M-V in C-PCM": 162.4}, "range_over_the_methods_kJ_per_mol": 26.6, "that_range_as_percent_of_ωB97M-V's_barrier": 18, "by_ωB97M-V_it_runs": "from the separate reactants to saddle 1", "its_parts_by_ωB97M-V_kJ_per_mol": {"energy_in_a_vacuum": 56.9, "the_continuum": 58.4, "zero_point_energy": -3.2, "thermal_enthalpy": 3.9, "minus_T_times_entropy": 33.4}, "the_same_rise_by_the_structures'_B3LYP-D4_kJ_per_mol": 153.3}, "rates": [{"celsius": 25, "barrier_by_ωB97M-V_kJ_per_mol": 149.4, "log10_of_the_rate_per_second_with_1_mol_per_L_of_etchant": {"ωB97M-V": -13.4, "PBE0-D3(BJ)": -13.3, "r²SCAN-D4": -11.0, "LC-ωPBE-D3(BJ)": -15.1, "ωB97M-V in C-PCM": -15.7}, "log10_of_the_dilute_rate_constant_from_the_separate_reactants_by_ωB97M-V_L_per_mol_s": -13.4}, {"celsius": 80, "barrier_by_ωB97M-V_kJ_per_mol": 156.2, "log10_of_the_rate_per_second_with_1_mol_per_L_of_etchant": {"ωB97M-V": -10.2, "PBE0-D3(BJ)": -10.1, "r²SCAN-D4": -8.2, "LC-ωPBE-D3(BJ)": -11.6, "ωB97M-V in C-PCM": -12.1}}], "net_reaction": {"about": "That bond's reaction with the neutral reagent, between separate molecules in the continuum with no explicit water, each at 1 mol/L but for water, which is pure. Against eight measured equilibria, ωB97M-V's net reactions are 28 kJ/mol (109%) too favourable for the four in which HF replaces a borate's OH, and 6 (47%) off on average for the rest. Against the NBS tables (Wagman et al., J. Phys. Chem. Ref. Data 11, Suppl. 2, 1982), ωB97M-V in SMD hydrates a lone HF 14 kJ/mol (43%) too weakly, and a water 4 kJ/mol (16%) too strongly, which by itself makes the side with HF too high.", "smiles": "F + [GeH3][GeH2][GeH3] >> [F][GeH]([GeH3])[GeH3] + [H][H]", "free_energy_at_25_C_kJ_per_mol": {"ωB97M-V": -27.2, "PBE0-D3(BJ)": -18.7, "r²SCAN-D4": -31.8, "LC-ωPBE-D3(BJ)": -21.8, "CCSD(T)": -19.0, "ωB97M-V in C-PCM": -24.4}, "energy_without_thermal_terms_by_ωB97M-V_kJ_per_mol": -21.5}, "other_saddles_or_held_points": {"about": "These are the structures' own B3LYP-D4 energies, with no thermal terms, above the reactants' complex. None is on the paths above.", "list": [{"between": ["the reactants' complex", "an intermediate with the bond broken and a new group on the centre"], "is_a_saddle": false, "energy_kJ_per_mol": 144.6, "changing_bonds_ang": ["Ge–H 3.91"]}, {"between": ["the products' complex", "an intermediate with the bond broken and a new group on the centre"], "is_a_saddle": true, "energy_kJ_per_mol": 150.4, "changing_bonds_ang": ["H–H 1.03", "O–H 1.24"]}]}, "starts_in_the_search": 9475, "series": ["Ge–H, with H or GeH₃ on the centre, in which what changes is the number of GeH₃ groups on the centre", "MH–H with two M′H₃ groups, in which what changes is the elements M and M′", "GeH(GeH₃)₂–H with each etchant"], "structures_ang": {"the separate cluster": ["Ge 0.078 -1.775 1.013", "Ge -0.942 0.286 0.205", "Ge 0.616 1.564 -1.163", "H 1.325 -1.458 1.865", "H -0.905 -2.591 1.881", "H 0.518 -2.656 -0.175", "H -2.202 -0.053 -0.624", "H -1.400 1.145 1.406", "H -0.028 2.865 -1.689", "H 1.074 0.728 -2.376", "H 1.867 1.945 -0.344"], "the reactants' complex": ["Ge 1.921 0.137 -1.386", "Ge 1.022 -0.602 0.754", "Ge -1.141 -1.677 0.446", "H 0.889 0.605 1.708", "F -2.261 1.784 1.926", "O -1.362 2.420 -0.313", "H 0.923 1.083 -2.088", "H 3.258 0.889 -1.216", "H 2.163 -1.073 -2.313", "H 2.004 -1.600 1.408", "H -0.957 -3.024 -0.286", "H -2.074 -0.795 -0.408", "H -1.837 -1.956 1.795", "H -1.717 2.131 0.605", "H -0.831 1.677 -0.632"], "saddle 1": ["Ge -1.101 -1.934 0.305", "Ge 1.011 -0.824 -0.196", "Ge 1.423 1.417 0.678", "H -0.352 0.313 -1.644", "F 2.190 -1.826 0.856", "O -2.013 1.869 -0.924", "H -0.845 -3.145 1.228", "H -2.048 -0.954 1.022", "H -1.777 -2.428 -0.988", "H 1.630 -1.135 -1.574", "H 1.735 2.404 -0.462", "H 2.622 1.378 1.650", "H 0.182 1.915 1.443", "H -1.686 2.061 -0.032", "H -0.970 0.889 -1.362"], "the products' complex": ["Ge -0.603 -2.057 0.161", "Ge -0.010 0.098 1.129", "Ge -0.341 2.110 -0.202", "H 1.258 -0.624 -2.117", "F -2.123 0.255 1.427", "O 1.935 -0.034 0.999", "H -1.570 -1.874 -1.032", "H -1.323 -2.964 1.188", "H 0.623 -2.845 -0.364", "H 0.077 0.225 2.664", "H -1.325 1.841 -1.365", "H 0.970 2.646 -0.829", "H -0.946 3.258 0.641", "H 2.197 -0.124 0.071", "H 1.180 0.088 -2.373"]}, "run_times": ["search by a learned potential (OrbMol-v2) plus a model of solvation, 3 runs (11 to 15 atoms): 69 to 896 s each on 16 vCPUs (AMD EPYC).", "convergence of saddles, with the descents to their ends, by B3LYP-D4 in C-PCM water, in PySCF, 3 runs (15 atoms): 391 to 473 s each on 8 vCPUs (AMD EPYC, Intel Xeon).", "relaxation of the lowest candidates by B3LYP-D4 in C-PCM water, in PySCF, 2 runs (15 atoms): 178 to 190 s each on 8 vCPUs (AMD EPYC).", "vibrations by B3LYP-D4 in C-PCM water, in PySCF, 3 runs (15 atoms): 167 to 248 s each on 16 vCPUs (AMD EPYC).", "def2-TZVPD single points in PySCF, in four functionals in SMD water, and in ωB97M-V also in C-PCM and a vacuum, 10 runs (2 to 15 atoms): 5 to 317 s each on 4 vCPUs (AMD EPYC, Intel Xeon).", "relaxation of the lowest candidates by B3LYP-D4 in C-PCM water, in PySCF, 5 runs (2 to 11 atoms): 12 to 118 s each on 4 vCPUs (AMD EPYC).", "vibrations by B3LYP-D4 in C-PCM water, in PySCF, 5 runs (2 to 11 atoms): 4 to 311 s each on 4 vCPUs (AMD EPYC).", "search by a learned potential (OrbMol-v2) plus a model of solvation, 3 runs (2 to 4 atoms): 11 to 13 s each on 4 vCPUs (AMD EPYC)."]}